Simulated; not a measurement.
{"material": "Pb(111) on N-ended Ta₂N(−12−11) (ε-Fe₂N structure)", "family": "metal films on conducting carbides and nitrides", "design": {"metal": "Pb(111)", "substrate": "Ta2N(-12-11):N"}, "interface": "Pb(111) on N-ended Ta₂N(−12−11) (ε-Fe₂N structure)", "metal_structure": "fcc", "model": "A clean film on a clean face, at 0 K. It is strained to a common cell with at least six of its atoms to a layer, and never to a smaller one or a multiple of that, even where the two lattices match, so it usually meets the face at many different sites. The work of adhesion is the work to part them, or twice the metal's surface energy if that is less. The contact angle follows from it by the Young–Dupré equation.", "method": "r²SCAN+rVV10 with PAW at 450 eV, in the DFT code. The learned potential PET-MAD searched for the face's reconstruction and the film's placing, and DFT relaxed the lowest that it found, with the ceramic's lower half held and the film's outer layers rigid. There is no dipole correction. Each material's crystal and surface energy, and an insulator's band edges, were calculated once beforehand, and aren't among this design's timed runs.", "check_against_measurements": {"summary": "The work of adhesion was compared with published wetting, mostly read at second hand (Samsonov 1980, Xiao 1996, Nicholas 1998, Frage 2002, and others). Nearly all is of liquid drops, whose works were divided by 0.78, the median ratio of the liquids' measured tensions to the calculated surface energies. Only six pairs on these crystals were scored, too few for a verdict. Changes between Ag, Cu, Co and Ni on TiN were 0.89 J/m² off, against 1.68 for predicting none. The one change of substrate was 2.7 J/m² off, against a single doubtful angle for Co on ZrN, so the least change is supported only for a change of metal. On TiN and TiC, Ag, Cu, Co and Sn came out 0.5 to 1.2 J/m² too high. Pairs that reacted in the laboratory or were disputed were left out, though some are allowed here, such as Co on TiC. The angle was not scored, and the height is unchecked. Those six are all on the rock salt structure. Two that were found later, Cu on Mo₂C and Ag on Ti₂SnC, were missed by 0.1 and 0.2 J/m². The second was calculated to wet fully, so its value is just twice silver's surface energy. The other structures are unchecked, as are films of Sb, Bi and compounds.", "properties": {"work of adhesion": {"bar": "missed, with an error in a change of 1.30 J/m² where at most 0.45 was allowed, on 4 independent changes where 8 were needed", "least_change_taken_as_resolved": "1.5 J/m²"}}}, "warnings": ["This face's ending names its highest atoms, or an ionic crystal's highest cation, which needn't make up its whole outer plane.", "To fit the cell, the film is strained by over 7% in one direction, far more than a thick film would hold. The work to part is that strained film's, while the metal's surface energy, which sets the contact angle and caps the work of adhesion, is the unstrained one."], "caution": "Some of these results are doubtful; see the notes after them.", "work_of_adhesion_J_per_m2": 0.93, "work_to_part_J_per_m2": 1.52, "work_to_part_before_sides_relax_J_per_m2": 1.96, "work_to_part_by_PET_MAD_J_per_m2": 1.33, "given_back_as_sides_relax_J_per_m2": {"film": 0.22, "ceramic": 0.22}, "contact_angle_degrees": 0, "metal_surface_energy_J_per_m2": 0.47, "ceramic_surface_energy_mean_of_both_faces_J_per_m2": 2.78, "first_layer_above_highest_ceramic_atom_angstrom": 1.81, "first_layer_to_nearest_ceramic_atom": {"Pb–Ta": {"least_angstrom": 2.99, "mean_angstrom": 3.19, "film_atoms": 10, "film_atoms_near_the_least": 8, "near_means_within_angstrom": 0.35}, "Pb–N": {"least_angstrom": 2.44, "mean_angstrom": 3.06, "film_atoms": 10, "film_atoms_near_the_least": 3, "near_means_within_angstrom": 0.35}}, "in_the_top_angstrom_of_a_cell_of_the_bare_face": "3 N and 2 Ta", "area_angstrom2": 102.1, "film_principal_strains": [0.0416, -0.0775], "angle_as_laid_between_film_shortest_in_plane_bond_and_face_shortest_repeat_degrees": 0.0, "k_mesh": [4, 2, 1], "crystals": ["Ta₂N is indexed in P-31m, with a = 5.279 Å, c = 4.921 Å, as DFT relaxed it. It started from the Materials Project's entry mp-1079438, which PET-MAD relaxed first."], "structure_relaxed_by_PET_MAD": {"cell_angstrom": [[7.217, 0.0, 0.0], [2.849, 14.149, 0.0], [0.0, 0.0, 30.003]], "elements": ["Ta", "Ta", "Ta", "Ta", "Ta", "Ta", "N", "N", "N", "N", "Ta", "Ta", "Ta", "Ta", "Ta", "Ta", "N", "N", "Ta", "Ta", "Ta", "Ta", "Ta", "Ta", "N", "N", "N", "N", "Ta", "Ta", "Ta", "Ta", "Ta", "Ta", "N", "N", "Ta", "Ta", "Ta", "Ta", "Ta", "Ta", "N", "N", "N", "N", "Ta", "Ta", "Ta", "Ta", "Ta", "Ta", "N", "N", "Ta", "Ta", "Ta", "Ta", "Ta", "Ta", "N", "N", "N", "N", "Ta", "Ta", "Ta", "Ta", "Ta", "Ta", "N", "N", "Pb", "Pb", "Pb", "Pb", "Pb", "Pb", "Pb", "Pb", "Pb", "Pb", "Pb", "Pb", "Pb", "Pb", "Pb", "Pb", "Pb", "Pb", "Pb", "Pb", "Pb", "Pb", "Pb", "Pb", "Pb", "Pb", "Pb", "Pb", "Pb", "Pb", "Pb", "Pb", "Pb", "Pb", "Pb", "Pb", "Pb", "Pb", "Pb", "Pb"], "positions_angstrom": [[1.958, 1.602, 5.676], [3.382, 8.676, 5.676], [7.266, 3.865, 5.649], [8.69, 10.94, 5.649], [5.224, 6.359, 5.649], [6.648, 13.434, 5.649], [7.007, 1.796, 5.5], [8.431, 8.871, 5.5], [3.145, 6.513, 5.501], [4.569, 13.588, 5.501], [2.906, 4.387, 5.88], [4.33, 11.462, 5.88], [4.875, 1.981, 5.88], [6.3, 9.056, 5.88], [8.278, 6.776, 5.95], [9.702, 13.851, 5.95], [6.759, 5.533, 6.813], [8.183, 12.608, 6.813], [5.252, 4.3, 7.81], [6.677, 11.374, 7.81], [7.16, 1.908, 7.843], [8.584, 8.983, 7.843], [3.284, 6.642, 7.844], [4.708, 13.716, 7.844], [3.113, 4.486, 7.971], [4.538, 11.561, 7.971], [5.013, 2.166, 7.97], [6.437, 9.24, 7.97], [4.836, 0.018, 8.198], [6.26, 7.093, 8.198], [0.973, 4.736, 8.197], [2.398, 11.811, 8.197], [2.894, 2.368, 8.208], [4.318, 9.442, 8.208], [1.424, 1.166, 9.18], [2.849, 8.241, 9.18], [8.591, 7.026, 10.181], [10.009, 14.106, 10.181], [3.313, 4.66, 10.165], [4.738, 11.749, 10.162], [5.221, 2.332, 10.165], [6.665, 9.409, 10.158], [5.027, 0.194, 10.375], [6.451, 7.27, 10.355], [1.18, 4.89, 10.368], [2.607, 11.966, 10.375], [0.951, 2.76, 10.501], [2.365, 9.833, 10.511], [2.893, 0.388, 10.504], [4.317, 7.46, 10.491], [6.257, 5.124, 10.6], [7.689, 12.198, 10.599], [4.754, 3.897, 11.575], [6.201, 10.967, 11.558], [3.238, 2.664, 12.462], [4.667, 9.73, 12.388], [5.182, 0.353, 12.538], [6.599, 7.427, 12.499], [1.334, 5.018, 12.532], [2.778, 12.073, 12.542], [1.156, 2.86, 12.688], [2.598, 9.934, 12.714], [3.028, 0.568, 12.678], [4.467, 7.647, 12.678], [4.259, 5.56, 12.817], [5.714, 12.607, 12.834], [6.288, 3.074, 12.814], [7.713, 10.178, 12.868], [0.918, 0.738, 12.867], [2.338, 7.829, 12.857], [8.063, 6.628, 13.643], [9.527, 13.684, 13.65], [12.917, 10.212, 15.204], [9.716, 10.561, 15.785], [7.654, 12.799, 15.16], [11.552, 13.28, 15.533], [10.577, 16.301, 15.769], [9.065, 19.166, 15.13], [14.605, 16.093, 15.306], [12.749, 18.612, 15.348], [7.88, 7.91, 15.707], [11.23, 7.41, 15.677], [13.512, 7.132, 18.801], [10.021, 7.188, 18.73], [8.392, 10.035, 18.777], [12.161, 10.066, 18.586], [10.459, 12.824, 18.636], [8.896, 15.687, 18.611], [14.082, 12.916, 18.466], [12.499, 15.705, 18.758], [10.907, 18.547, 18.636], [14.464, 18.484, 18.281], [5.946, 5.077, 21.643], [9.554, 5.077, 21.643], [7.959, 7.907, 21.643], [11.567, 7.907, 21.643], [9.972, 10.737, 21.643], [8.377, 13.567, 21.643], [13.58, 10.737, 21.643], [11.985, 13.567, 21.643], [10.39, 16.397, 21.643], [13.998, 16.397, 21.643], [13.441, 8.85, 24.503], [9.833, 8.85, 24.503], [8.237, 11.68, 24.503], [11.846, 11.68, 24.503], [10.25, 14.51, 24.503], [8.655, 17.34, 24.503], [13.859, 14.51, 24.503], [12.264, 17.34, 24.503], [7.82, 6.021, 24.503], [11.428, 6.021, 24.503]]}, "structure_relaxed_by_DFT": {"cell_angstrom": [[7.217, 0.0, 0.0], [2.849, 14.149, 0.0], [0.0, 0.0, 30.003]], "elements": ["Ta", "Ta", "Ta", "Ta", "Ta", "Ta", "N", "N", "N", "N", "Ta", "Ta", "Ta", "Ta", "Ta", "Ta", "N", "N", "Ta", "Ta", "Ta", "Ta", "Ta", "Ta", "N", "N", "N", "N", "Ta", "Ta", "Ta", "Ta", "Ta", "Ta", "N", "N", "Ta", "Ta", "Ta", "Ta", "Ta", "Ta", "N", "N", "N", "N", "Ta", "Ta", "Ta", "Ta", "Ta", "Ta", "N", "N", "Ta", "Ta", "Ta", "Ta", "Ta", "Ta", "N", "N", "N", "N", "Ta", "Ta", "Ta", "Ta", "Ta", "Ta", "N", "N", "Pb", "Pb", "Pb", "Pb", "Pb", "Pb", "Pb", "Pb", "Pb", "Pb", "Pb", "Pb", "Pb", "Pb", "Pb", "Pb", "Pb", "Pb", "Pb", "Pb", "Pb", "Pb", "Pb", "Pb", "Pb", "Pb", "Pb", "Pb", "Pb", "Pb", "Pb", "Pb", "Pb", "Pb", "Pb", "Pb", "Pb", "Pb", "Pb", "Pb"], "positions_angstrom": [[1.958, 1.602, 5.676], [3.382, 8.676, 5.676], [7.266, 3.865, 5.649], [8.69, 10.94, 5.649], [5.224, 6.359, 5.649], [6.648, 13.434, 5.649], [7.007, 1.796, 5.5], [8.431, 8.871, 5.5], [3.145, 6.513, 5.501], [4.569, 13.588, 5.501], [2.906, 4.387, 5.88], [4.33, 11.462, 5.88], [4.875, 1.981, 5.88], [6.3, 9.056, 5.88], [8.278, 6.776, 5.95], [9.702, 13.851, 5.95], [6.759, 5.533, 6.813], [8.183, 12.608, 6.813], [5.252, 4.3, 7.81], [6.677, 11.374, 7.81], [7.16, 1.908, 7.843], [8.584, 8.983, 7.843], [3.284, 6.642, 7.844], [4.708, 13.716, 7.844], [3.113, 4.486, 7.971], [4.538, 11.561, 7.971], [5.013, 2.166, 7.97], [6.437, 9.24, 7.97], [4.836, 0.018, 8.198], [6.26, 7.093, 8.198], [0.973, 4.736, 8.197], [2.398, 11.811, 8.197], [2.894, 2.368, 8.208], [4.318, 9.442, 8.208], [1.424, 1.166, 9.18], [2.849, 8.241, 9.18], [8.598, 7.031, 10.179], [10.01, 14.113, 10.181], [3.314, 4.67, 10.149], [4.747, 11.761, 10.142], [5.229, 2.334, 10.154], [6.68, 9.414, 10.139], [5.038, 0.185, 10.373], [6.468, 7.259, 10.352], [1.171, 4.906, 10.363], [2.597, 11.982, 10.36], [0.962, 2.765, 10.498], [2.386, 9.842, 10.502], [2.896, 0.403, 10.507], [4.33, 7.481, 10.487], [6.25, 5.116, 10.557], [7.678, 12.197, 10.569], [4.75, 3.896, 11.558], [6.198, 10.975, 11.549], [3.231, 2.659, 12.444], [4.652, 9.727, 12.338], [5.186, 0.346, 12.524], [6.627, 7.438, 12.48], [1.348, 5.031, 12.506], [2.793, 12.101, 12.508], [1.148, 2.886, 12.655], [2.597, 9.964, 12.681], [3.035, 0.573, 12.66], [4.501, 7.654, 12.655], [4.246, 5.578, 12.761], [5.663, 12.617, 12.795], [6.274, 3.058, 12.788], [7.715, 10.163, 12.818], [0.903, 0.75, 12.852], [2.342, 7.83, 12.836], [8.063, 6.635, 13.616], [9.515, 13.677, 13.623], [12.893, 10.085, 15.137], [9.695, 10.546, 15.795], [7.572, 12.704, 15.094], [11.495, 13.222, 15.496], [10.514, 16.263, 15.8], [9.04, 19.13, 15.097], [14.556, 16.034, 15.288], [12.726, 18.548, 15.214], [7.914, 7.827, 15.745], [11.212, 7.336, 15.692], [13.499, 7.067, 18.791], [9.95, 7.114, 18.699], [8.356, 10.018, 18.733], [12.162, 10.017, 18.456], [10.45, 12.811, 18.548], [8.714, 15.634, 18.576], [14.018, 12.839, 18.255], [12.577, 15.678, 18.636], [10.884, 18.427, 18.535], [14.446, 18.475, 17.983], [5.994, 5.09, 21.52], [9.603, 5.09, 21.52], [8.007, 7.92, 21.52], [11.616, 7.92, 21.52], [10.02, 10.75, 21.52], [8.425, 13.579, 21.52], [13.629, 10.75, 21.52], [12.034, 13.579, 21.52], [10.438, 16.409, 21.52], [14.047, 16.409, 21.52], [13.49, 8.863, 24.38], [9.881, 8.863, 24.38], [8.286, 11.693, 24.38], [11.894, 11.693, 24.38], [10.299, 14.523, 24.38], [8.704, 17.353, 24.38], [13.907, 14.523, 24.38], [12.312, 17.353, 24.38], [7.868, 6.033, 24.38], [11.476, 6.033, 24.38]]}, "work_of_adhesion_is_capped": "The calculated work to part is larger than the metal's own work of cohesion, so the work of adhesion is the latter. The work to part is the interface's, and a margin of under about 0.1 J/m² doesn't settle which would break first.", "notes_on_the_results": {"warnings": ["The first layer's atoms have moved sideways against one another by 0.5 Å in rms, so that layer has turned or rearranged under the rest of the film, and the results are for that structure. In PET-MAD this placing takes 1.33 J/m² to part, against a median of 1.33 for all 16.", "Relaxed from where they part, the two sides would give 1.59 J/m². The work to part is less, since a side lies lower when it's relaxed as it was first made."]}, "run_times": ["search of a film's placings with PET-MAD (112 atoms): 81 s on 16 vCPUs (Intel Xeon).", "r²SCAN+rVV10 relaxation of a slab, 5 runs (40 to 112 atoms): 40 to 526 s each on 16 vCPUs (AMD EPYC, Intel Xeon)."]}